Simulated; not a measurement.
{"formula": "La3Cu2Zn2P4", "space_group": "P-3m1", "property": "optical response and colour of a metal", "method": {"name": "r²SCAN", "program": "dft", "known_error": "In our tests on 21 metals, its reflectance near 633 nm missed the measured one by 4 percentage points in the median, but by 19 to 28 in copper, TiN and AuAl₂, and in an earlier test by 38 in VN."}, "notes": ["The spectrum is that of independent particles, without local fields or spin–orbit coupling. The free electrons' damping isn't calculated, but taken as 0.1 eV. The transitions between bands are smeared by 0.1 eV, and their lifetimes, which would smooth peaks and dips, are left out.", "A reflectance is a flat surface's at normal incidence, and the colour is that of its mirror reflection in daylight. They and ε are means over polarisations. The film is free-standing and has that mean ε, and the sunlight is AM1.5G. The sphere is far smaller than the wavelength, and a value for a range is a mean over photon energy. The dip is the lowest clear local minimum from 390 to 750 nm, and its place is only rough.", "r²SCAN misplaces the f levels of La, so the transitions from or to them are unreliable.", "The lowest plasmon is taken as the first energy at which ε₁ rises through zero with an ε₂ under 2, or under 5 if that zero is sharp. The strongest peak of energy loss can lie far higher."], "values": {"unscreened_plasma_energy_of_free_electrons_eV": 2.98, "least_unscreened_plasma_energy_over_polarisations_eV": 1.9, "polarisation_of_plasmon_and_onset": "across c", "lowest_plasmon_eV": 0.86, "interband_onset_eV": null, "width_of_clear_window_above_plasmon_eV": 0.0, "reflectance_percent": {"450 nm": 37, "550 nm": 37, "633 nm": 40, "650 nm": 40}, "permittivity_at_633_nm": {"ε1": 7.9, "ε2": 13}, "dip_in_reflectance": {"wavelength_nm": 430, "reflectance_percent": 36}, "interband_ε2": {"0.5 eV": 5.8, "0.75 eV": 2.3, "1 eV": 3.4, "1.25 eV": 6.9, "1.5 eV": 15, "2 eV": 12, "3 eV": 10, "5 eV": 11}, "colour_CIELAB": {"L*": 68, "a*": 1, "b*": 1, "C*": 1}, "sunlight_absorbed_by_an_opaque_piece_percent": 59, "daylight_through_a_10_nm_film_percent": 36, "width_of_hyperbolic_range_eV": 0.08, "absorption_of_a_small_sphere_in_water_um2_per_um3": {"400 to 700 nm": 12, "700 to 1350 nm": 4.4}, "mean_interband_ε2_from_800_to_2500_nm": 5.8}, "structure": {"cell": {"a": 4.033, "c": 15.585}, "sites": [["La", "1a", 0, 0, 0], ["La", "2c", 0, 0, 0.2724], ["Cu", "2d", "1/3", "2/3", 0.137], ["Zn", "2d", "1/3", "2/3", 0.5606], ["P", "2d", "1/3", "2/3", 0.3991], ["P", "2d", "1/3", "2/3", 0.8612]], "relaxed_in": "r²SCAN", "starting_structure": "a calculated one from the Alexandria database"}, "ground_state": {"method": "r²SCAN", "program": "dft", "energy_above_hull_meV_per_atom": 87, "magnetic_order": "none"}, "notes_on_the_results": {"notes": ["The free electrons' plasma energy is 2.98 eV (3.4 across c and 1.9 along c). The plasmon is given for light polarised across c, where the crystal conducts best. With the transitions between bands, the lowest plasmon lies at 0.86 eV, where that polarisation's ε₁ rises through zero and ε₂, with the free electrons' part, is 4.0. With such a loss a zero counts only if its width is under a fifth of its energy, and this one's width is 0.15 eV, which depends on the assumed damping. By axis, the lowest plasmons are: 0.86 eV across c and none under 8 eV (a zero at 0.63 eV is too damped) along c.", "Up to 8 eV, the mean ε₂ of the transitions between bands has a local peak of 16 at 1.6 eV. For light polarised across c, the ε₂ of the transitions between bands is already over 1 at 0.3 eV, the lowest energy that is looked at, so no onset is given. It is over 1 at the plasmon, so no clear window, in which it would stay under 1, opens there.", "At 633 nm, depending on the polarisation, it reflects 40% across c and 42% along c, a contrast of 2 points.", "Between 0.5 and 5 eV, a small sphere of it in water absorbs with its most prominent peak at 0.81 eV, where its cross-section for each volume is 14 μm² per μm³ and ε is −2.8 + 4.3i for the polarisation that absorbs most. By 5 eV that cross-section has risen further, to 42. The sphere's plasmon needs ε₁ near −3.5 and a small ε₂.", "From 0.70 eV to 0.78 eV the crystal is hyperbolic: ε₁ is negative for one polarisation and positive for another, and in both larger in size than ε₂. The loss matters least at 0.74 eV, where ε is −7.4 + 4.9i across c and 5.6 + 3.4i along c. Its lower end is set by the positive ε₁, and just beyond it ε is 3.3 + 3.8i along c. Its upper end is set by the negative ε₁, and just beyond it ε is −4.1 + 4.4i across c."]}, "run_times": {"this_property": ["r²SCAN single point with independent-particle optics (11 atoms, 363 k-points, 159 bands, k·p interpolation between the k-points): 89 s on 4 vCPUs (AMD EPYC)."]}}